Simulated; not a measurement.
{"formula": "Sc6MgZr", "space_group": "P4/mmm", "property": "orbital make-up of the electronic states", "method": {"name": "r²SCAN, with Löwdin's projections of the states", "program": "our DFT code", "known_error": "In our tests on 61 crystals, our DFT code and VASP agreed within 0.05 eV on a centre and 1 point on a share nine times in ten, but another choice of orbitals often changes a share by 10 to 60% of itself, and typically moves a centre by 0.1 eV, or by 0.3 for an early metal's d and 0.7 for a metal's p."}, "notes": ["Our DFT code projects the states on free atoms' orbitals, made orthogonal by Löwdin's method, and our own script averages over energy, so counts and shares are approximate.", "A shell's centre is the mean energy of the middle 80% of its filled states, over all its element's atoms, and its marks are the means around their 10% and 90% points. Its count includes its share of the bonds, so a formally empty shell has one too.", "Energies are from the Fermi level, and states are counted down to −17 eV. A shell may have gaps between its marks, so its centre is a mean and needn't be a level. Weight in a distant band can pull a mark far out, and the centre too.", "Densities of states are of both spins, and are converged to about 5%, except beside narrow peaks and in dips. Those at the Fermi level are averaged over about 0.1 eV, so beside a steep edge they take in its tail.", "The rest of the states lies in shells that aren't named, such as most elements' outer s, or in no orbital, as between the atoms. Most metals' empty p shells aren't projected on, so their neighbours' counts and shares take in part of that weight.", "The d shell of Sc is wide enough to take in part of the neighbours' states, so its weight in the filled states and at the Fermi level can be too high."], "caution": "The crystal's structure or ground state is in some doubt; see the notes after the results.", "structure": {"cell": {"a": 4.635, "c": 9.108}, "sites": [["Sc", "1a", 0, 0, 0], ["Sc", "1b", 0, 0, 0.5], ["Sc", "4i", 0, 0.5, 0.2551], ["Mg", "1c", 0.5, 0.5, 0], ["Zr", "1d", 0.5, 0.5, 0.5]], "relaxed_in": "r²SCAN", "starting_structure": "a calculated one from the Alexandria database"}, "values": {"filled_shells": {"Sc 3d": {"electrons_per_atom": 1.9, "centre_eV": -0.87, "lower_mark_eV": -2.1, "upper_mark_eV": -0.1}, "Zr 4d": {"electrons_per_atom": 3.4, "centre_eV": -0.92, "lower_mark_eV": -2.0, "upper_mark_eV": -0.2}}, "states_at_the_fermi_level_per_eV_per_atom": 1.35, "mean_states_per_eV_per_atom_in_ranges_from_the_fermi_level": {"−1.5 to 0 eV": 1.16, "−0.3 to 0 eV": 1.26, "0 to 0.3 eV": 0.97, "0 to 1.5 eV": 1.37}, "shares_at_the_fermi_level_percent": {"Sc 3d": 70, "Zr 4d": 13, "the rest": 17}, "states_at_the_fermi_level_per_eV_per_atom_of_its_element": {"Sc 3d": 1.27, "Zr 4d": 1.36}}, "ground_state": {"method": "r²SCAN", "program": "our DFT code", "energy_above_hull_meV_per_atom": 62, "magnetic_order": "antiferromagnetic", "kind_of_order_is_decided_in_this_method": false}, "notes_on_the_results": {"notes": ["Within 1.5 eV of the Fermi level the density of states, per eV and atom and averaged over about 0.1 eV, is highest (1.93) at the upper end of that range. Within 1.5 eV of the Fermi level it is lowest (0.67) at −1.45 eV.", "The remaining notes are on the crystal's structure and ground state.", "The magnetic order is undecided, since the lowest states are too close to rank with confidence. DFT often gives a metal weak moments that the real one lacks, so this one's may not be real."]}, "run_times": {"this_property": ["Our DFT code, r²SCAN single point with density of states (16 atoms, 192 k-points, 784-point k-mesh for the density of states, spin-polarised): 5.7 min on 16 vCPUs (AMD EPYC)."]}}